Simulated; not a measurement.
{"formula": "SiC", "space_group": "P3m1", "property": "electronic permittivity and Born charges", "method": {"name": "HSE06 perturbation theory, with the ions held, on the structure from r²SCAN", "program": "dft", "known_error": "In our tests of HSE06 on 19 crystals without moments, the electronic permittivity was typically 2% from the measured one, and at worst 35% too low."}, "notes": ["The indices and the reflectance, at normal incidence, hold well below the gap and above the vibrations, and the polarisability is by Clausius and Mossotti's relation. A single permittivity is a mean over directions, and the single index and the reflectance follow from the mean electronic permittivity. The principal indices are listed lowest first, and the birefringence is their spread.", "Tensors have x along a and y in the plane of a and b, and a Born tensor is that of the atom at its site's listed position, with a row for each direction of the field. An element's sites are numbered in the structure's order.", "The structure's stability wasn't tested in HSE06.", "The remaining notes are on the crystal's structure and ground state.", "The gap in r²SCAN is typically 20 to 30% too narrow, by our tests."], "values": {"electronic_permittivity": 6.46, "refractive_index": 2.54, "principal_refractive_indices": [2.527, 2.527, 2.571], "birefringence": 0.044, "reflectance_below_the_gap": 0.19, "electronic_polarisability_Å3_per_formula_unit": 3.18, "electronic_permittivity_tensor": [[6.39, 0, 0], [0, 6.39, 0], [0, 0, 6.61]], "born_charges_e": [{"site": "Si1", "mean": 2.76, "tensor": [[2.73, 0, 0], [0, 2.73, 0], [0, 0, 2.81]]}, {"site": "Si2", "mean": 2.78, "tensor": [[2.71, 0, 0], [0, 2.71, 0], [0, 0, 2.91]]}, {"site": "Si3", "mean": 2.78, "tensor": [[2.71, 0, 0], [0, 2.71, 0], [0, 0, 2.92]]}, {"site": "Si4", "mean": 2.78, "tensor": [[2.71, 0, 0], [0, 2.71, 0], [0, 0, 2.92]]}, {"site": "Si5", "mean": 2.78, "tensor": [[2.71, 0, 0], [0, 2.71, 0], [0, 0, 2.92]]}, {"site": "Si6", "mean": 2.78, "tensor": [[2.71, 0, 0], [0, 2.71, 0], [0, 0, 2.92]]}, {"site": "Si7", "mean": 2.78, "tensor": [[2.71, 0, 0], [0, 2.71, 0], [0, 0, 2.92]]}, {"site": "Si8", "mean": 2.78, "tensor": [[2.71, 0, 0], [0, 2.71, 0], [0, 0, 2.91]]}, {"site": "Si9", "mean": 2.69, "tensor": [[2.71, 0, 0], [0, 2.71, 0], [0, 0, 2.65]]}, {"site": "Si10", "mean": 2.69, "tensor": [[2.71, 0, 0], [0, 2.71, 0], [0, 0, 2.65]]}, {"site": "Si11", "mean": 2.69, "tensor": [[2.71, 0, 0], [0, 2.71, 0], [0, 0, 2.65]]}, {"site": "Si12", "mean": 2.69, "tensor": [[2.71, 0, 0], [0, 2.71, 0], [0, 0, 2.65]]}, {"site": "Si13", "mean": 2.69, "tensor": [[2.7, 0, 0], [0, 2.7, 0], [0, 0, 2.65]]}, {"site": "Si14", "mean": 2.69, "tensor": [[2.71, 0, 0], [0, 2.71, 0], [0, 0, 2.65]]}, {"site": "Si15", "mean": 2.69, "tensor": [[2.71, 0, 0], [0, 2.71, 0], [0, 0, 2.65]]}, {"site": "Si16", "mean": 2.69, "tensor": [[2.71, 0, 0], [0, 2.71, 0], [0, 0, 2.65]]}, {"site": "Si17", "mean": 2.76, "tensor": [[2.73, 0, 0], [0, 2.73, 0], [0, 0, 2.81]]}, {"site": "Si18", "mean": 2.78, "tensor": [[2.71, 0, 0], [0, 2.71, 0], [0, 0, 2.91]]}, {"site": "C1", "mean": -2.75, "tensor": [[-2.7, 0, 0], [0, -2.7, 0], [0, 0, -2.84]]}, {"site": "C2", "mean": -2.73, "tensor": [[-2.69, 0, 0], [0, -2.69, 0], [0, 0, -2.82]]}, {"site": "C3", "mean": -2.74, "tensor": [[-2.69, 0, 0], [0, -2.69, 0], [0, 0, -2.82]]}, {"site": "C4", "mean": -2.74, "tensor": [[-2.69, 0, 0], [0, -2.69, 0], [0, 0, -2.82]]}, {"site": "C5", "mean": -2.74, "tensor": [[-2.69, 0, 0], [0, -2.69, 0], [0, 0, -2.82]]}, {"site": "C6", "mean": -2.74, "tensor": [[-2.69, 0, 0], [0, -2.69, 0], [0, 0, -2.82]]}, {"site": "C7", "mean": -2.73, "tensor": [[-2.69, 0, 0], [0, -2.69, 0], [0, 0, -2.82]]}, {"site": "C8", "mean": -2.74, "tensor": [[-2.72, 0, 0], [0, -2.72, 0], [0, 0, -2.79]]}, {"site": "C9", "mean": -2.74, "tensor": [[-2.73, 0, 0], [0, -2.73, 0], [0, 0, -2.75]]}, {"site": "C10", "mean": -2.74, "tensor": [[-2.73, 0, 0], [0, -2.73, 0], [0, 0, -2.75]]}, {"site": "C11", "mean": -2.74, "tensor": [[-2.73, 0, 0], [0, -2.73, 0], [0, 0, -2.75]]}, {"site": "C12", "mean": -2.74, "tensor": [[-2.73, 0, 0], [0, -2.73, 0], [0, 0, -2.75]]}, {"site": "C13", "mean": -2.73, "tensor": [[-2.73, 0, 0], [0, -2.73, 0], [0, 0, -2.74]]}, {"site": "C14", "mean": -2.74, "tensor": [[-2.73, 0, 0], [0, -2.73, 0], [0, 0, -2.75]]}, {"site": "C15", "mean": -2.74, "tensor": [[-2.73, 0, 0], [0, -2.73, 0], [0, 0, -2.75]]}, {"site": "C16", "mean": -2.74, "tensor": [[-2.73, 0, 0], [0, -2.73, 0], [0, 0, -2.75]]}, {"site": "C17", "mean": -2.75, "tensor": [[-2.7, 0, 0], [0, -2.7, 0], [0, 0, -2.83]]}, {"site": "C18", "mean": -2.74, "tensor": [[-2.72, 0, 0], [0, -2.72, 0], [0, 0, -2.78]]}]}, "measured": ["Measured on SiC (phase not stated): electronic permittivity 6.7 (table mostly at 300 K).", "Measured on SiC (phase not stated): electronic permittivity 6.5.", "Measured on SiC (phase not stated): electronic permittivity 6.7 (approximate).", "Measured on SiC (hexagonal, P63mc): refractive index 2.75 (single crystal, at 413.3 nm, 298 K).", "Measured on SiC (phase not stated): refractive index 2.67 (at 589 nm).", "Measured on SiC (α, P63mc): refractive index 2.63.", "Measured on SiC (hexagonal (synthetic moissanite), P63mc): size of the birefringence 0.043 (single crystal, at 589 nm).", "Measured on SiC (phase not stated): size of the birefringence 0.043 (single crystal, at 589 nm)."], "structure": {"cell": {"a": 3.078, "c": 45.335}, "sites": [["Si", "1a", 0, 0, 0], ["Si", "1a", 0, 0, 0.1111], ["Si", "1a", 0, 0, 0.2223], ["Si", "1a", 0, 0, 0.3334], ["Si", "1a", 0, 0, 0.4445], ["Si", "1a", 0, 0, 0.5556], ["Si", "1a", 0, 0, 0.6668], ["Si", "1a", 0, 0, 0.7779], ["Si", "1b", "1/3", "2/3", 0.0556], ["Si", "1b", "1/3", "2/3", 0.2778], ["Si", "1b", "1/3", "2/3", 0.5001], ["Si", "1b", "1/3", "2/3", 0.7224], ["Si", "1b", "1/3", "2/3", 0.889], ["Si", "1c", "2/3", "1/3", 0.1667], ["Si", "1c", "2/3", "1/3", 0.389], ["Si", "1c", "2/3", "1/3", 0.6112], ["Si", "1c", "2/3", "1/3", 0.8334], ["Si", "1c", "2/3", "1/3", 0.9445], ["C", "1a", 0, 0, 0.0417], ["C", "1a", 0, 0, 0.1528], ["C", "1a", 0, 0, 0.2639], ["C", "1a", 0, 0, 0.375], ["C", "1a", 0, 0, 0.4862], ["C", "1a", 0, 0, 0.5973], ["C", "1a", 0, 0, 0.7084], ["C", "1a", 0, 0, 0.8196], ["C", "1b", "1/3", "2/3", 0.0974], ["C", "1b", "1/3", "2/3", 0.3196], ["C", "1b", "1/3", "2/3", 0.5419], ["C", "1b", "1/3", "2/3", 0.7641], ["C", "1b", "1/3", "2/3", 0.9308], ["C", "1c", "2/3", "1/3", 0.2085], ["C", "1c", "2/3", "1/3", 0.4308], ["C", "1c", "2/3", "1/3", 0.653], ["C", "1c", "2/3", "1/3", 0.8751], ["C", "1c", "2/3", "1/3", 0.9862]], "relaxed_in": "r²SCAN", "starting_structure": "a calculated one from the Materials Project"}, "ground_state": {"method": "r²SCAN", "program": "dft", "energy_above_hull_meV_per_atom": 0, "magnetic_order": "none"}, "run_times": {"this_property": ["HSE06 single point (36 atoms, 25 k-points): 30 s on 16 vCPUs (AMD EPYC).", "HSE06 DFPT permittivity and Born charges with their ground state (36 atoms, 25 k-points, further k-points of its own for the field's response): 1.9 min on 32 vCPUs (AMD EPYC).", "Together these used 69 vCPU-minutes."]}}